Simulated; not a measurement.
{"formula": "YbPt(CO3)2", "space_group": "P-1", "property": "electric field gradients and quadrupole couplings", "method": {"name": "r²SCAN", "program": "dft", "known_error": "In our tests on 74 crystals, none a known magnet or with a U, 83 quadrupole couplings lay typically 10% from the measured ones, but small ones can be far off, and in four salts with nearly degenerate d orbitals Fe's Mössbauer splittings were mostly 1.6 to 3 times too large."}, "notes": ["The gradients are for atoms at rest. Vzz is the tensor's principal value of largest size. A coupling is the size of eQVzz/h, for the isotope's tabulated quadrupole moment Q (Stone, IAEA, INDC(NDS)-0833, 2021). A site's number counts its element's sites in the structure's order.", "Spin–orbit coupling is left out, which can move the gradients at and beside Yb and Pt. In our tests it moved some heavy elements' by next to nothing, and Bi's in Bi₂Se₃ by over half.", "The gradients are those of the magnetic state, whose order, uneven filling of the orbitals or slight distortion can give a site a gradient or an asymmetry that the structure's symmetry forbids. Where it makes a site's atoms differ, the largest is given. An NQR line leaves out the hyperfine field of that order, which would split it.", "The remaining notes are on the crystal's structure and ground state.", "r²SCAN binds trivalent Yb too weakly, by about 0.6 eV for each Yb atom beyond its usual error, and divalent YbCl₂ by 0.4, in our tests against measurement.", "r²SCAN can give a metal moments that are too large, or that the real one lacks, and can choose the wrong order."], "caution": "Some of these results are doubtful; see the notes after them.", "values": {"sites": {"Yb": {"Vzz_1e21_V_per_m2": null}, "Pt": {"Vzz_1e21_V_per_m2": null}, "C": {"Vzz_1e21_V_per_m2": 2.62, "asymmetry": 0.29}, "O1": {"Vzz_1e21_V_per_m2": 11.4, "asymmetry": 0.05, "Vzz_axis": "at 12° to its shortest bond (to C)", "isotope": "17O", "quadrupole_coupling_size_MHz": 7.05, "highest_NQR_line_MHz": 2.11}, "O2": {"Vzz_1e21_V_per_m2": -16.2, "asymmetry": 0.59, "Vzz_axis": "at 87° to its shortest bond (to C)", "isotope": "17O", "quadrupole_coupling_size_MHz": 10.0, "highest_NQR_line_MHz": 2.84}, "O3": {"Vzz_1e21_V_per_m2": -11.5, "asymmetry": 0.98, "isotope": "17O", "quadrupole_coupling_size_MHz": 7.13, "highest_NQR_line_MHz": 1.89}}}, "structure": {"cell": {"a": 4.143, "b": 4.915, "c": 6.553, "alpha": 96.81, "beta": 95.55, "gamma": 109.02}, "sites": [["Yb", "1a", 0, 0, 0], ["Pt", "1g", 0, 0.5, 0.5], ["C", "2i", 0.5047, 0.3695, 0.7771], ["O", "2i", 0.183, 0.2768, 0.6988], ["O", "2i", 0.2779, 0.3975, 0.2723], ["O", "2i", 0.4082, 0.7663, 0.0867]], "relaxed_in": "r²SCAN", "starting_structure": "a calculated one from the Alexandria database"}, "ground_state": {"method": "r²SCAN", "program": "dft", "energy_above_hull_meV_per_atom": 137, "magnetic_order": "ferrimagnetic", "kind_of_order_is_decided_in_this_method": false}, "notes_on_the_results": {"notes": ["In 10²¹ V/m², Vzz comes out as +13.1 (asymmetry 0.58) at Yb. That isn't given as a value, since the f shell may be partly filled, and this calculation can't be relied on for which of its orbitals are filled.", "In 10²¹ V/m², Vzz comes out as +9.75 (asymmetry 0.89) at Pt. That isn't given as a value, since it's what is left of large parts that cancel, on which our codes have disagreed.", "By Löwdin's projections, O1's p orbital along the axis of Vzz holds 1.42 electrons, and the two across it 1.69 each on average; O2's p orbital along the axis of Vzz holds 1.85 electrons, and the two across it 1.50 each on average; O3's p orbital along the axis of Vzz holds 1.79 electrons, and the two across it 1.52 each on average. These counts move charge from anions to cations, so they compare only between sites with like neighbours, and to about 0.03 electron. In our tests such counts followed large changes of a gradient, but not always those of about 10%.", "At C, a coarser mesh of k-points may change the gradient by up to a quarter, or by 0.04 × 10²¹ V/m² where it is small.", "Where the asymmetry is near 1, Vzz's sign and axis say little.", "The remaining notes are on the crystal's structure and ground state.", "The magnetic order is undecided, since the lowest states are too close to rank with confidence.", "r²SCAN puts ytterbium's filled 4f states too high, which often closes a gap, and then makes its magnetic order unreliable. In that functional the crystal's electrons nearly fill whole bands, so the real one may well be a semiconductor.", "Spin–orbit coupling takes the ground state's density of states at the Fermi level from 0.48 to 0.69 per eV per atom. So large a change may come from a sharp peak, and is then unreliable.", "Its moment on Yb probably comes from its 4f states lying too high, since divalent Yb has none."]}, "run_times": {"this_property": ["r²SCAN single point with electric field gradients, 2 runs (10 atoms, spin-polarised): 9.2 min (3,360 k-points) and 10 min (1,620 k-points) on 16 vCPUs.", "r²SCAN single point (10 atoms, 768 k-points, spin-polarised): 7.7 min on 16 vCPUs (Intel Xeon).", "Together these used 7.3 vCPU-hours."]}}